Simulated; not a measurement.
{"formula": "Cs2ReO2S2", "space_group": "C2/c", "property": "relaxed structure and formation energy", "method": {"name": "r²SCAN+rVV10", "program": "dft"}, "notes": ["A learned potential took the relaxation's first steps, and DFT finished it. No distortion of lower symmetry was looked for, except any that an order of spins or orbitals brings, so the crystal may be unstable against one.", "The values with spin–orbit coupling rest on a further run, with no atom moved and the spins started along c. All the others leave it out.", "The hull is built from a list of measured and predicted phases of these elements, in the same method. Most of those were relaxed by a learned potential and then loosely by DFT, which in a few left the potential's cell as it was.", "In our tests the cohesive energies of 22 transition metals missed by 0.4 eV per atom on average, and a compound carries its elements' errors in proportion.", "Our list of phases has no other structure of this formula, so none was compared.", "Its gap is called direct or indirect in the zone of the magnetic cell, which is twice as large as the crystal's primitive cell and folds its bands.", "r²SCAN+rVV10 can choose the wrong magnetic order, or give one to a crystal that really has none."], "caution": "Some of these results are doubtful; see the notes after them.", "structure": {"cell": {"a": 11.636, "b": 7.65, "c": 9.421, "beta": 115.37}, "sites": [["Cs", "8f", 0.1925, 0.0558, 0.3369], ["Re", "4e", 0, 0.5663, 0.25], ["O", "8f", 0.1455, 0.4555, 0.3213], ["S", "8f", 0.0064, 0.2548, 0.9383]], "relaxed_in": "r²SCAN+rVV10", "before_relaxation": {"source": "a calculated one, made by putting other elements into a structure from the Materials Project or the Crystallography Open Database and relaxing it with the learned potential PET-OMat", "space_group": "C2/c", "cell": {"a": 12.462, "b": 7.603, "c": 10.706, "beta": 121.47}, "sites": [["Cs", "8f", 0.2155, 0.0433, 0.3353], ["Re", "4e", 0, 0.5651, 0.25], ["O", "8f", 0.1428, 0.4442, 0.3241], ["S", "8f", 0.0167, 0.2498, 0.9204]]}}, "values": {"formation_energy_eV_per_atom": -1.506, "energy_above_hull_meV_per_atom": 47, "cohesive_energy_eV_per_atom": 4.56, "band_gap_eV": 0.75, "gap_is_direct": false, "least_direct_gap_eV": 0.79, "density_g_per_cm3": 4.8, "volume_Å3_per_atom": 27.07, "magnetic_order": "antiferromagnetic", "kind_of_order_is_decided_in_this_method": true, "net_moment_μB_per_formula_unit": 0.0, "formation_energy_with_spin_orbit_eV_per_atom": -1.498, "band_gap_with_spin_orbit_eV": 0.7, "dimensions_of_bonding": 3, "is_polar": false, "nearest_neighbours_Å": {"Re–O": 1.75, "Re–S": 2.22, "Cs–O": 2.95}, "neighbours": {"Cs": "3 O (1 at 2.95, 1 at 2.96 and 1 at 3.10 Å), 6 S at 3.55 to 4.04 Å, 2 Re at 4.00 and 4.11 Å and 2 Cs at 4.06 and 4.07 Å", "Re": "2 O at 1.75 Å (122° apart) and 2 S at 2.22 Å [ReO₂S₂ tetrahedron, angles 104 to 122°]", "O": "1 Re at 1.75 Å and 3 Cs (1 at 2.95, 1 at 2.96 and 1 at 3.10 Å)", "S": "1 Re at 2.22 Å and 6 Cs at 3.55 to 4.04 Å"}, "lowest_mixture_of_other_formulas": [{"formula": "Cs2SO4", "space_group": "Pnma", "share_of_atoms": 0.261, "formation_energy_eV_per_atom": -2.108, "structure_is_from": "the Materials Project"}, {"formula": "Cs5Re3S7", "space_group": "Cm", "share_of_atoms": 0.261, "formation_energy_eV_per_atom": -1.086, "structure_is_by_analogy": true}, {"formula": "Cs3ReO5", "space_group": "Cmcm", "share_of_atoms": 0.246, "formation_energy_eV_per_atom": -2.033, "structure_is_by_analogy": true}, {"formula": "Cs2Re3S6", "space_group": "C2/c", "share_of_atoms": 0.232, "formation_energy_eV_per_atom": -0.947, "structure_is_by_analogy": true}], "energy_above_that_mixture_meV_per_atom": 47}, "notes_on_the_results": {"notes": ["The formation energy is relative to bcc Cs, hcp Re, O₂ molecules and orthorhombic S₈.", "Where a spin is spread over several atoms, as here, the gap in r²SCAN+rVV10 was typically about half of HSE06's in our tests."], "on_the_method": {"known_error": "On compounds with a large volume per atom in our tests, it missed measured formation enthalpies by 0.06 eV per atom and volumes by 1.7% on average. Its competing phases and elements may have used any of our builds. Put on one zero, their energies agreed within 0.13 meV per atom in nine of ten, but about one magnetic run in fifty ended in another state."}}, "run_times": {"relaxation_and_ground_state": ["The learned potential PET-MAD, first guess at the structure, which DFT may not use (14 atoms): 10 s on 4 vCPUs (AMD EPYC).", "r²SCAN+rVV10 single point, 26 runs (spin-polarised): from 3 s (14 atoms, 48 k-points, light settings) to 39 s (28 atoms, 60 k-points) on 16 vCPUs, summing to 7.3 min.", "r²SCAN+rVV10 single point (14 atoms, 45 k-points, light settings): 16 s on 4 vCPUs (Intel Xeon).", "r²SCAN+rVV10 relaxation, 5 runs (spin-polarised): from 6 s (14 atoms, 60 k-points, 2 steps) to 69 s (28 atoms, 24 k-points, 8 steps) on 16 vCPUs, summing to 2.8 min.", "r²SCAN+rVV10 single point with band energies, 3 runs (28 atoms, spin-polarised): from 10 s (24 k-points, bands at 14 k-points) to 1.7 min (60 k-points, bands at 71 k-points) on 16 vCPUs, summing to 3.0 min.", "r²SCAN+rVV10+SOC single point with band energies (28 atoms, 24 k-points, bands at 14 k-points): 32 s on 16 vCPUs (AMD EPYC).", "Together these used 3.7 vCPU-hours."]}}